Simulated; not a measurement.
{"formula": "V2SnC", "space_group": "R-3m", "property": "magnetic ground state among collinear orders", "method": {"name": "r²SCAN", "program": "dft", "known_error": "On metals of V to Ni other than oxides and halides in our tests, it told rightly whether a magnet has a net moment or is an antiferromagnet in 82 of 96, made strong magnets' net moments 14% too large on average, and gave moments to 13 of 22 that have no magnetic order. Its competing phases and elements may have used any of our builds. Put on one zero, their energies agreed within 0.13 meV per atom in nine of ten, but about one magnetic run in fifty ended in another state."}, "notes": ["The moments are spins alone, and a site's is that within a sphere whose radius is about 0.4 of its atom's shortest bond.", "The values with spin–orbit coupling rest on a further run, with no atom moved and the spins started along c. All the others leave it out.", "r²SCAN puts grey tin, the reference for Sn, about 0.1 eV per atom too far below white tin, the metal (against the real difference in Mehl et al., arXiv:2010.07168). So a metal's formation energy can be about 0.1 eV too high for each Sn atom, as our fit to measured intermetallics also finds, with a wide scatter. That changes its energy above the hull only where elemental Sn is a competing phase.", "Plain r²SCAN's moments in the antiferromagnetic metals that we tested were about right where the measured ones are large, but 1 to 2 μB too high where those are about 2 μB or less. Plain r²SCAN also gives moments, small or large, to many metals that have no magnetic order."], "caution": "Some of these results are doubtful; see the notes after them.", "structure": {"cell": {"a": 3.099, "c": 19.867}, "sites": [["V", "6c", 0, 0, 0.2168], ["Sn", "3a", 0, 0, 0], ["C", "3b", 0, 0, 0.5]], "relaxed_in": "r²SCAN", "starting_structure": "a calculated one from the Alexandria database"}, "values": {"magnetic_order": "antiferromagnetic", "kind_of_order_is_decided_in_this_method": true, "net_moment_μB_per_formula_unit": 0.0, "site_moments_μB": {"V": [0.79, -0.79]}, "with_spin_orbit": {"sizes_of_spin_moments_μB": {"V": 0.78}}, "without_it_on_the_same_k_points": {"sizes_of_spin_moments_μB": {"V": 0.78}}, "list_of_orders": [{"order": "the ground state's order (spins opposed in all of the V–V pairs at 2.67 Å and none at 4.95 Å)", "energy_meV_per_magnetic_atom": -25}, {"order": "parallel spins (0.4 μB on V)", "energy_meV_per_magnetic_atom": 0}, {"order": "spins opposed in all of the V–V pairs at 2.67 Å and all at 4.95 Å (0.5 μB on V)", "energy_meV_per_magnetic_atom": 5.2}, {"order": "spins opposed in none of the V–V pairs at 2.67 Å and all at 4.95 Å (0.2 μB on V)", "energy_meV_per_magnetic_atom": 9.6}]}, "ground_state": {"method": "r²SCAN", "program": "dft", "energy_above_hull_meV_per_atom": 58}, "notes_on_the_results": {"notes": ["By their coarse meshes of k-points, the list's energies can be several meV off.", "The crystal's relaxation began in space group C2/m with 4 atoms in the primitive cell, and ended within 0.03 Å of the higher symmetry of space group R-3m.", "Another structure of this formula, one built by analogy with a form of Nb₂SnC, in space group P6_3/mmc, lies 13 meV per atom below the crystal.", "Spins are opposed in all of the V–V pairs at 2.68 Å and in none at 3.10 Å. The spins form (001) layers 2.0 to 4.6 Å apart, two up and two down.", "This is the lowest state found from ten collinear starts. The list's distances and energies, per V, are from rougher runs with fewer k-points, on the structure relaxed from parallel spins. With the two compared states relaxed and with the full k-points, this state lies 27 meV per V below parallel spins. The list leaves out the state without moments, which lies at +9.7."]}}